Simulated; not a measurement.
{"formula": "RhSn", "space_group": "P2_13", "property": "core-level shift in X-ray photoemission", "of": {"line": "Rh 3d", "reference": "rhodium, in space group 225"}, "method": {"name": "r²SCAN without spin–orbit coupling, with a core electron lifted to the Fermi level on one atom in a supercell of 32 atoms, and the valence electrons relaxed (ΔSCF). Our own script subtracts the reference crystal's result", "program": "VASP 6.6.1", "known_error": "In our tests on 43 lines of metals it missed the measured shifts by 0.3 eV on average, and Pd's and Pt's in intermetallics were about 0.6 too high."}, "notes": ["A positive shift is a higher binding energy than the reference's. The initial-state part is from the level's depth in the ground state, and the screening part is positive where the hole is screened less well than in the reference. Satellites, vibrations and surfaces are left out.", "The level's depth is from the crystal's own cell, and the screening part from two runs of the supercell with the same settings, with the hole and without. There the hole's atom is a species of its own, and the others may have softer PAW files.", "The reference was calculated at its measured structure.", "The remaining notes are on the crystal's structure and ground state.", "A real form can lie above another if it is made at high pressure or temperature. DFT can also misrank two forms, as r²SCAN puts rutile above anatase, and hcp Co above bcc."], "caution": "The crystal's structure or ground state is in some doubt; see the notes after the results.", "structure": {"cell": {"a": 5.154}, "sites": [["Rh", "4a", 0.1054, 0.1054, 0.1054], ["Sn", "4a", 0.4101, 0.4101, 0.4101]], "relaxed_in": "r²SCAN", "starting_structure": "a measured one from the Crystallography Open Database"}, "values": {"binding_energy_from_the_fermi_level_eV": 306.71, "binding_energy_shift_eV": -0.49, "initial_state_part_eV": -0.82, "screening_part_eV": 0.33, "counted_from": "the Fermi level", "reference_counted_from": "the Fermi level"}, "ground_state": {"method": "r²SCAN", "program": "our DFT code", "energy_above_hull_meV_per_atom": 27, "magnetic_order": "none"}, "notes_on_the_results": {"notes": ["The remaining notes are on the crystal's structure and ground state.", "The crystal lies 27 meV per atom above another structure of this formula, one built by analogy with a form of RhGe, in space group Pnma."]}, "run_times": {"this_property": ["VASP, r²SCAN ground state with its core levels, 2 runs: 19 s (1 atom, 25×25×25 k-mesh) and 91 s (8 atoms, 686 k-points) on 16 vCPUs (AMD EPYC).", "VASP, r²SCAN ΔSCF core-level binding energy from a ground state and a core-hole run, 2 runs (4×4×4 k-mesh): 7.0 min (27 atoms) and 7.1 min (32 atoms) on 16 vCPUs (AMD EPYC).", "Together these used 4.2 vCPU-hours.", "Its runs, timed or not, include those on its reference."]}}